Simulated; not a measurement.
{"formula": "Li4RaBi2", "space_group": "R-3m", "property": "Bader charges", "method": {"name": "r²SCAN+rVV10, with Bader's analysis of the density", "program": "our DFT code", "known_error": "In our tests on over 100 crystals, our DFT code's and VASP's mean charges of an element differed by 0.01 e in the median, and by about 0.3 e at most, in perchlorates, where our DFT code's match a calculation with all the electrons."}, "notes": ["A Bader charge is not an oxidation state: in a salt it's usually smaller, and in an alloy it also counts how the atoms share the space.", "Our own script averages the atoms' charges, and gives any maximum of the density on a bond between two like atoms of a non-metal or metalloid to those atoms.", "The values leave out spin–orbit coupling.", "The remaining notes are on the crystal's structure and ground state.", "Nearly all the compounds of Ra from which the hull is built are copies of like elements' compounds, so a missing competing phase is likelier than usual.", "The ground state's two gaps alone don't show whether spin–orbit coupling has inverted the bands.", "Without spin–orbit coupling, the gap in r²SCAN+rVV10 of a compound of Pb, Bi or Po can be far wider than the real one, as it is in PbTe and Bi₂Te₃.", "With spin–orbit coupling a gap in r²SCAN+rVV10 is usually too narrow, unless the bands are inverted, so it needn't be nearer the real one than the gap without."], "structure": {"cell": {"a": 4.884, "c": 27.253}, "sites": [["Li", "6c", 0, 0, 0.1377], ["Li", "6c", 0, 0, 0.4362], ["Ra", "3a", 0, 0, 0], ["Bi", "6c", 0, 0, 0.2433]], "relaxed_in": "r²SCAN+rVV10", "starting_structure": "a guess, made by putting other elements into another crystal's structure, with its cell estimated from like compounds, by learned potentials and a fit to DFT's volumes"}, "values": {"mean_charges_e": {"Li": 0.86, "Ra": 1.3, "Bi": -2.37}, "mean_basin_volumes_Å3": {"Li": 4.4, "Ra": 35.9, "Bi": 67.1}}, "ground_state": {"method": "r²SCAN+rVV10", "program": "our DFT code", "energy_above_hull_meV_per_atom": 0, "magnetic_order": "none"}, "run_times": {"this_property": ["Our DFT code, r²SCAN+rVV10 single point with Bader charges (7 atoms, 256 k-points): 17 s on 4 vCPUs (Intel Xeon)."]}}